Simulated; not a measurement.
{"formula": "TbCoO3", "space_group": "Pnma", "property": "phonon spectrum", "method": {"name": "harmonic phonons by finite displacements in r²SCAN+U", "program": "Our DFT code for the forces and phonopy 4.13 for the interpolation, with our own scripts for the force constants and sums", "known_error": "In our tests of r²SCAN on insulators without moments, the highest optical frequency at Γ, without any longitudinal shift, was typically 1.3% from the measured one (91 crystals) and the entropy at 298 K 1.2% (62), with nine in ten within about 6 and 4%, but one soft polar mode was 30% too low."}, "notes": ["The force constants are from frozen waves at 12 distinct wavevectors, on a superlattice that is at least 10 Å across.", "The LO–TO splitting is from Born charges and ε∞ found by perturbation theory in our DFT code with r²SCAN+U.", "The optical frequencies at Γ are without the shift of the longitudinal modes.", "The sums over the modes are given whether or not the crystal survives to each temperature, and leave out anharmonicity and thermal expansion.", "The sums also lack the part of the 4f electrons that are held in the core.", "An instability between the calculated wavevectors could be missed, as could a weak one to a uniform strain.", "The Debye temperature is that of a Debye spectrum with the same mean frequency, and can lie far from the usual one, which rests on the sound waves.", "The dispersion's lines are in the reciprocal axes of the conventional cell, and run from Γ up to the wave that doubles the primitive cell. A point with * is interpolated, which is least sure for the lowest branches, and can make a real mode imaginary. At ζ = 0 the longitudinal modes have their shift for that direction.", "Wavevectors q are in the reciprocal axes of the conventional cell.", "Our tests of these vibrations against measurement had no crystal with a partly filled 4f shell in the core.", "The remaining notes are on the crystal's structure and ground state.", "Tb is calculated as trivalent, with its 4f electrons held in the core, so their moment and levels are left out. Its PAW file is pslibrary's, regenerated with an added f projector that was set by agreement with VASP.", "Tb's filled 4f level can really lie above the anions' bands, and narrow the gap greatly.", "In a compound of low-spin Fe, Co or Ni without moments, the gap in r²SCAN+U can be too wide as well as too narrow."], "caution": "The crystal's structure or ground state is in some doubt; see the notes after the results.", "structure": {"cell": {"a": 5.398, "b": 7.393, "c": 5.161}, "sites": [["Tb", "4c", 0.0655, 0.25, 0.4832], ["Co", "4a", 0, 0, 0], ["O", "4c", 0.4773, 0.25, 0.5923], ["O", "8d", 0.202, 0.5472, 0.6979]], "relaxed_in": "r²SCAN+U (U = 2.3 eV on Co)", "starting_structure": "a measured one from the Crystallography Open Database"}, "values": {"has_imaginary_modes": false, "highest_frequency_cm-1": 691, "optical_frequencies_at_gamma_cm-1": [101, 110, 111, 133, 144, 149, 151, 171, 175, 190, 195, 200, 210, 217, 259, 274, 285, 291, 317, 317, 318, 324, 338, 341, 348, 350, 356, 362, 371, 375, 417, 419, 422, 433, 448, 501, 507, 516, 518, 520, 529, 530, 534, 537, 548, 555, 560, 575, 579, 584, 584, 585, 590, 595, 659, 671, 686], "highest_longitudinal_frequency_at_gamma_cm-1": 691, "frequencies_at_zone_boundary_cm-1": {"q = (0, 1/2, 0)": [72, 72, 80, 80, 126, 126, 127, 127, 146, 146, 159, 159, 194, 194, 208, 208, 249, 249, 284, 284, 303, 303, 306, 306, 331, 331, 338, 338, 364, 364, 370, 370, 407, 407, 434, 434, 435, 435, 509, 509, 514, 514, 516, 516, 542, 542, 545, 545, 562, 562, 566, 566, 583, 583, 597, 597, 679, 679, 684, 684], "q = (1/2, 0, 1/2)": [79, 79, 95, 95, 114, 114, 125, 125, 131, 131, 165, 165, 206, 206, 220, 220, 263, 263, 276, 276, 280, 280, 286, 286, 312, 312, 328, 328, 376, 376, 382, 382, 406, 406, 447, 447, 452, 452, 458, 458, 515, 515, 524, 524, 546, 546, 554, 554, 561, 561, 588, 588, 592, 592, 594, 594, 649, 649, 678, 678], "q = (1/2, 1/2, 1/2)": [88, 88, 88, 88, 110, 110, 110, 110, 148, 148, 148, 148, 238, 238, 238, 238, 268, 268, 268, 268, 276, 276, 276, 276, 314, 314, 314, 314, 388, 388, 388, 388, 411, 411, 411, 411, 466, 466, 466, 466, 517, 517, 517, 517, 546, 546, 546, 546, 577, 577, 577, 577, 598, 598, 598, 598, 673, 673, 673, 673], "q = (0, 0, 1/2)": [94, 94, 95, 95, 107, 107, 131, 131, 138, 138, 151, 151, 211, 211, 247, 247, 258, 258, 265, 265, 287, 287, 298, 298, 321, 321, 332, 332, 354, 354, 359, 359, 419, 419, 433, 433, 460, 460, 478, 478, 509, 509, 519, 519, 549, 549, 567, 567, 583, 583, 583, 583, 590, 590, 591, 591, 663, 663, 685, 685], "q = (1/2, 1/2, 0)": [95, 95, 95, 95, 111, 111, 111, 111, 145, 145, 145, 145, 243, 243, 243, 243, 262, 262, 262, 262, 284, 284, 284, 284, 313, 313, 313, 313, 378, 378, 378, 378, 416, 416, 416, 416, 483, 483, 483, 483, 516, 516, 516, 516, 558, 558, 558, 558, 576, 576, 576, 576, 590, 590, 590, 590, 682, 682, 682, 682], "q = (1/2, 0, 0)": [95, 95, 98, 98, 116, 116, 127, 127, 138, 138, 141, 141, 202, 202, 249, 249, 256, 256, 256, 256, 293, 293, 300, 300, 319, 319, 321, 321, 371, 371, 373, 373, 389, 389, 438, 438, 465, 465, 505, 505, 520, 520, 530, 530, 532, 532, 569, 569, 572, 572, 583, 583, 584, 584, 588, 588, 665, 665, 681, 681], "q = (0, 1/2, 1/2)": [96, 96, 111, 111, 114, 114, 122, 122, 136, 136, 139, 139, 241, 241, 250, 250, 256, 256, 272, 272, 282, 282, 284, 284, 309, 309, 338, 338, 351, 351, 365, 365, 419, 419, 427, 427, 466, 466, 478, 478, 511, 511, 515, 515, 555, 555, 559, 559, 581, 581, 581, 581, 592, 592, 602, 602, 680, 680, 682, 682]}, "dispersion_cm-1": {"(ζ, 0, 0)": {"ζ = 0": [0, 0, 0, 101, 110, 111, 136, 144, 149, 151, 171, 175, 190, 195, 200, 217, 225, 259, 274, 285, 291, 317, 317, 318, 326, 338, 341, 348, 350, 356, 362, 371, 376, 417, 419, 433, 448, 467, 501, 507, 516, 518, 529, 529, 534, 537, 537, 548, 560, 575, 577, 579, 584, 584, 585, 595, 659, 671, 675, 686], "ζ = 1/4*": [57, 58, 78, 104, 109, 116, 131, 136, 143, 147, 156, 159, 193, 208, 214, 224, 244, 246, 277, 278, 293, 297, 309, 316, 316, 331, 335, 336, 357, 363, 368, 376, 380, 406, 422, 443, 446, 490, 491, 506, 517, 517, 525, 531, 535, 537, 553, 557, 567, 573, 575, 578, 585, 585, 587, 598, 661, 671, 673, 687], "ζ = 1/2": [95, 95, 98, 98, 116, 116, 127, 127, 138, 138, 141, 141, 202, 202, 249, 249, 256, 256, 256, 256, 293, 293, 300, 300, 319, 319, 321, 321, 371, 371, 373, 373, 389, 389, 438, 438, 465, 465, 505, 505, 520, 520, 530, 530, 532, 532, 569, 569, 572, 572, 583, 583, 584, 584, 588, 588, 665, 665, 681, 681]}, "(0, ζ, 0)": {"ζ = 0": [0, 0, 0, 101, 110, 111, 133, 144, 149, 151, 171, 175, 190, 200, 210, 217, 227, 259, 274, 285, 291, 317, 317, 318, 324, 338, 341, 348, 355, 362, 371, 375, 388, 417, 419, 422, 433, 448, 501, 507, 516, 518, 520, 529, 534, 536, 540, 548, 555, 560, 575, 579, 584, 585, 590, 595, 659, 671, 686, 691], "ζ = 1/4*": [38, 43, 76, 95, 103, 114, 133, 139, 147, 152, 166, 167, 190, 198, 209, 212, 233, 269, 276, 284, 286, 305, 313, 322, 325, 330, 341, 352, 357, 366, 366, 372, 395, 416, 423, 425, 436, 444, 505, 507, 514, 517, 518, 524, 537, 537, 549, 550, 550, 557, 571, 579, 583, 584, 591, 597, 665, 676, 686, 689], "ζ = 1/2": [72, 72, 80, 80, 126, 126, 127, 127, 146, 146, 159, 159, 194, 194, 208, 208, 249, 249, 284, 284, 303, 303, 306, 306, 331, 331, 338, 338, 364, 364, 370, 370, 407, 407, 434, 434, 435, 435, 509, 509, 514, 514, 516, 516, 542, 542, 545, 545, 562, 562, 566, 566, 583, 583, 597, 597, 679, 679, 684, 684]}, "(0, 0, ζ)": {"ζ = 0": [0, 0, 0, 101, 110, 111, 133, 144, 149, 151, 171, 175, 195, 200, 210, 217, 222, 259, 274, 285, 291, 317, 318, 324, 326, 341, 348, 350, 352, 356, 362, 375, 379, 417, 419, 422, 433, 448, 501, 507, 516, 518, 520, 529, 534, 537, 548, 555, 560, 565, 579, 584, 584, 585, 590, 595, 659, 667, 671, 686], "ζ = 1/4": [54, 60, 90, 100, 107, 114, 132, 137, 142, 145, 150, 165, 197, 218, 225, 227, 234, 246, 272, 280, 294, 306, 316, 320, 324, 326, 327, 346, 355, 357, 359, 371, 392, 421, 427, 428, 442, 444, 495, 503, 510, 516, 517, 519, 543, 548, 554, 567, 572, 574, 580, 583, 585, 588, 588, 595, 661, 666, 677, 687], "ζ = 1/2": [94, 94, 95, 95, 107, 107, 131, 131, 138, 138, 151, 151, 211, 211, 247, 247, 258, 258, 265, 265, 287, 287, 298, 298, 321, 321, 332, 332, 354, 354, 359, 359, 419, 419, 433, 433, 460, 460, 478, 478, 509, 509, 519, 519, 549, 549, 567, 567, 583, 583, 583, 583, 590, 590, 591, 591, 663, 663, 685, 685]}}, "density_of_states": {"bin_width_cm-1": 40, "percent_of_modes": [0, 2, 9, 9, 1, 5, 8, 9, 5, 7, 6, 4, 7, 7, 14, 0, 4, 3]}, "mean_frequency_cm-1": 375, "mean_frequency_by_element_cm-1": {"Tb": 143, "Co": 327, "O": 469}, "debye_temperature_of_the_mean_frequency_K": 720, "widest_gap_cm-1": 47, "branch_groups": [{"branches": 12, "range_cm-1": [0, 175], "kinetic_energy_percent": {"Tb": 87}}, {"branches": 44, "range_cm-1": [190, 602], "kinetic_energy_percent": {"O": 71, "Co": 25}}, {"branches": 4, "range_cm-1": [649, 691], "kinetic_energy_percent": {"O": 93}}], "zero_point_energy_meV_per_atom": 69.8, "vibrational_free_energy_meV_per_atom": {"50 K": 70, "100 K": 68, "200 K": 61, "298 K": 46, "600 K": -34, "1000 K": -196}, "vibrational_entropy_J_per_K_mol_atoms": {"50 K": 1.0, "100 K": 3.9, "200 K": 11.0, "298 K": 17.7, "600 K": 32.5, "1000 K": 44.6}, "isochoric_heat_capacity_J_per_K_mol_atoms": {"50 K": 2.4, "100 K": 6.7, "200 K": 14.3, "298 K": 18.7, "600 K": 23.0, "1000 K": 24.2}, "isochoric_specific_heat_at_298_K_J_per_g_K": 0.351, "mean_on_site_force_constant_N_per_m": {"Tb": 245, "Co": 427, "O": 225}, "rms_displacement_along_one_axis_at_298_K_Å": {"Tb": 0.06, "Co": 0.05, "O": 0.068}, "rms_displacement_along_one_axis_at_0_K_Å": {"Tb": 0.03, "Co": 0.032, "O": 0.051}, "rms_displacement_by_axis_at_298_K_Å": {"Tb": {"a": 0.06, "b": 0.059, "c": 0.063}, "Co": {"a": 0.051, "b": 0.049, "c": 0.051}, "O": {"a": 0.069, "b": 0.068, "c": 0.068}}}, "ground_state": {"method": "r²SCAN+U", "program": "our DFT code", "energy_above_hull_meV_per_atom": 0, "magnetic_order_without_4f_moments": "none"}, "notes_on_the_results": {"notes": ["The zone's boundary is listed only where a wave doubles the cell. The softest mode there has 72% of its kinetic energy on Tb, 15% on Co and 13% on O, and moves the atoms mostly along c. Tb moves furthest.", "The remaining notes are on the crystal's structure and ground state.", "Learned potentials relaxed some other structures of this formula and put them higher, and DFT didn't calculate them, so one may still be lower."]}, "run_times": {"this_property": ["Our DFT code, r²SCAN+U single point (20 atoms, 192 k-points): 44 s on 4 vCPUs (AMD EPYC).", "Our DFT code, r²SCAN+U single point, 114 runs: from 28 s (20 atoms, 192 k-points) to 6.3 min (80 atoms, 48 k-points) on 16 vCPUs, summing to 4.1 h.", "Our DFT code, r²SCAN+U DFPT permittivity and Born charges with their ground state (20 atoms, 72 k-points, 288-point k-mesh for the field's response in a reduced basis): 3.1 min on 16 vCPUs (AMD EPYC).", "phonopy, phonon spectrum and thermal properties from given force constants (20 atoms): 5 s on 4 vCPUs (AMD EPYC).", "phonopy, phonon density of states from given force constants (20 atoms): 3 s on 4 vCPUs (AMD EPYC).", "phonopy, phonon dispersion from given force constants (20 atoms): 1 s on 4 vCPUs (AMD EPYC).", "Together these used 66 vCPU-hours."]}}